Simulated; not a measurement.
{"formula": "MoS2", "space_group": "P6_3/mmc", "property": "point defect", "of": {"defect": "Mg on Mo's site"}, "method": {"name": "r²SCAN+rVV10 supercell at one k-point, searched from several starting structures in PBEsol, corrected for its size, and set against HSE06's band edges, with the energies of the states that are stable or nearly so from a larger supercell of 114 atoms", "program": "VASP 6.6.1, with our DFT code for the band edges and the permittivity, and pydefect 0.10.1 for the correction", "known_error": "This sort of defect wasn't checked systematically, but donors' levels deeper than 0.1 eV were 0.4 eV from measured ones on average, and anion vacancies' 0.6 eV; formation energies were 0.5 eV off for Schottky and Frenkel pairs, nearly all in halides, and a like calculation of neutral oxygen vacancies was 0.8 eV off; those tests had no larger supercell."}, "notes": ["Charges from +2 to −2 were calculated, in a supercell of 54 atoms whose images lie 9.5 Å apart. There, at one mean-value k-point, away from Γ, VASP relaxed 21 defect structures with PBEsol, and then, with r²SCAN+rVV10, the best at each charge that the defect held. A relaxation stops, often at its first step in the second functional, once it is predicted to gain under 4 meV more in the first or 8 meV in the second, and that gain is counted. One that runs out of steps may have up to 50 meV left. The size correction (after Kumagai and Oba) uses a static permittivity of 5.8 to 14.8 by axis."], "caution": "Some of these results are doubtful; see the notes after them.", "values": {"host_band_gap_eV": 1.47, "stable_charges": [0, -1, -2], "further_charges_may_be_stable": true, "transition_levels": [{"charges": "0/-1", "above_valence_band_eV": 0.33, "below_conduction_band_eV": 1.14}, {"charges": "-1/-2", "above_valence_band_eV": 0.88, "below_conduction_band_eV": 0.59}], "formation_energy_with_fermi_level_at_valence_band_top_eV": {"+1": 4.37, "0": 3.93, "-1": 4.26, "-2": 5.15}, "formation_energy_with_fermi_level_in_mid_gap_eV": 3.52, "growth_for_these_energies": {"favours_the_defect": "most", "chemical_potentials_from_elements_at_0_K_eV": {"Mg": -3.38, "Mo": -2.94}, "in_equilibrium_with": ["solid MgS₂ (structure by analogy)"]}, "capture_of_a_carrier": {"charge_before": -2, "captures": "hole", "zero_phonon_line_eV": 0.88, "relaxation_energy_eV": 0.03, "mean_phonon_energy_meV": null, "huang_rhys_factor": null, "classical_barrier_to_nonradiative_capture_eV": null, "emission_peak_if_radiative_eV": 0.85, "emission_width_at_300_K_eV": 0.1}}, "structure": {"cell": {"a": 3.173, "c": 12.435}, "sites": [["Mo", "2c", "1/3", "2/3", 0.25], ["S", "4f", "1/3", "2/3", 0.6249]], "relaxed_in": "r²SCAN+rVV10", "starting_structure": "a measured one from the Crystallography Open Database"}, "ground_state": {"method": "r²SCAN+rVV10", "program": "our DFT code", "energy_above_hull_meV_per_atom": 0, "magnetic_order": "none"}, "notes_on_the_results": {"notes": ["Aligned by the mean electrostatic potential, HSE06's valence-band top lies 0.28 eV below r²SCAN+rVV10's, and its conduction-band bottom 0.18 eV above r²SCAN+rVV10's, whose gap is 1.02 eV with the supercell's settings. Unless it is said below, a deep level stays put while those edges move, so its depth changes by that edge's shift.", "With r²SCAN+rVV10, VASP also relaxed the states that are stable or nearly so in a larger supercell, of 114 atoms whose images lie 13.8 Å apart, and corrected them likewise. That changed their energies by −0.09 eV at 0, −0.12 eV at −1 and −0.20 eV at −2. The results include those changes, while the structures, the relaxation that follows a capture and any other state's energy are the first cell's. Counting from the valence-band top, the first cell alone gave (0/−1) at 0.36 eV; (−1/−2) at 0.97 eV. A still larger cell might move the formation energy by up to as much again, either way.", "No positive state was found to be stable in the gap (though the crossing (+1/0) lies only 0.44 eV inside the valence band).", "At a charge of −2, it has 6 S at 2.50 Å, where Mo had 6 S at 2.40 Å. At a charge of −1, with one unpaired electron and 90% of the atoms' spin on six Mo, it has 6 S at 2.47 to 2.50 Å, where Mo had 6 S at 2.40 Å. At a charge of 0, with two unpaired electrons and 86% of the atoms' spin on six Mo, it has 6 S at 2.49 Å, where Mo had 6 S at 2.40 Å.", "At a charge of −2 the defect can capture a hole from the valence-band top, which frees 0.88 eV. The atoms then move, by 0.8 amu^½ Å in mass-weighted distance, and give 0.03 eV to phonons, so the emission peaks at 0.85 eV. They relax too little within the cell for the phonons' energy to be told from noise, but by a classical estimate the band is 0.10 eV wide at half its height at 300 K. As it came, that energy is 34 meV, for a Huang–Rhys factor of 1.0, which is only for information. The two states' parabolas cross 5.3 eV up, which is the classical barrier to capture without light. Any error in HSE06's gap passes into these energies. With so little relaxation the barrier can't be told from noise either. In our tests in GaN, this method's emission peaks were 0.15 to 0.9 eV too low.", "The spin isn't settled, since in the first supercell, with no unpaired electrons the charge of 0 lies only about 0.10 eV higher than with two; and with three unpaired electrons the charge of −1 lies only about 0.06 eV higher than with one; and with two unpaired electrons the charge of −2 lies only about 0.04 eV higher than with none.", "At a charge of +1, where it isn't stable, the last carriers may be the band's own, which only so small a cell holds near the defect. No charge more negative than −2 was calculated, though it may reach one, so a level may be missing, and the formation energy too high. This Mg has four valence electrons fewer than the Mo that it replaces, so the defect could take electrons as far as a charge of −4, and may well have further acceptor levels. Each charge's spin was chosen at a k-point that splits degenerate levels, and in PBEsol unless another came close there, so a higher one may be the true one. Only the nearest neighbours are listed, so longer bonds may be left out.", "The functionals r²SCAN+rVV10 and HSE06 agree that this defect can turn negative (an acceptor level), and that it is stable at a charge of 0, −1 and −2. A level counts here however deep it is, and needn't dope the crystal. Further charges may be stable in each. Of the levels that can be compared, (−1/−2) differs most: r²SCAN+rVV10 and HSE06 put it 60% and 66% of the way up their gaps, and differ by 6% of the gap. These results aren't independent: the hybrid starts from r²SCAN+rVV10's structures and spins and tries no other charge, and r²SCAN+rVV10 takes HSE06's band edges. The defect wasn't calculated in DD-RSH-CAM.", "Across a series of dopants on Mo's site in this crystal, r²SCAN+rVV10, HSE06 and DD-RSH-CAM agree on the trend of the levels that all three give as values. Among 20 dopants, 224 pairs of those levels have the same charges and lie at least 5% of the gap apart in some functional, and all three put 224 of these pairs in the same order. That leaves out any level that one of them doesn't settle, on which they may agree less. On whether a dopant can turn positive, negative, both or neither anywhere in the gap, they agree for 19 of the 20 whose stable charges all three give.", "The remaining notes are on the crystal's structure and ground state.", "At its size, the gap in r²SCAN+rVV10 is typically 20 to 40% too narrow, by our tests, and can be under half the real one."]}, "run_times": {"this_property": ["Our DFT code, r²SCAN single point, 2 runs (6 atoms): 4 s (98 k-points) and 9 s (432 k-points) on 4 vCPUs (Intel Xeon).", "Our DFT code, r²SCAN single point with band energies, 4 runs (6 atoms): from 7 s (98 k-points, bands at 8 k-points) to 11 s (98 k-points, bands at 79 k-points) on 4 vCPUs (Intel Xeon), summing to 34 s.", "Our DFT code, HSE06 single point with band energies (6 atoms, 243 k-points, bands at 4 k-points): 47 s on 16 vCPUs (Intel Xeon).", "Our DFT code, r²SCAN DFPT Γ-point phonons, permittivity and Born charges with their ground state (6 atoms, 243 k-points, further k-points of its own for the field's response): 12 s on 16 vCPUs (Intel Xeon).", "pydefect, finite-size charge corrections, 25 runs: 1 to 3 s each on 4 vCPUs (AMD EPYC), summing to 52 s.", "Its runs, timed or not, include those on the perfect crystal, and any on an element, but not those behind its hull of competing phases."]}}